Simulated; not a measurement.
{"formula": "NbSe3", "space_group": "P2_1/m", "property": "relaxed structure and formation energy", "method": {"name": "r²SCAN+rVV10", "program": "dft", "known_error": "On layered crystals in our tests, it missed measured formation enthalpies by 0.08 eV per atom and volumes by 1.9% on average. Its competing phases and elements may have used any of our builds. Put on one zero, their energies agreed within 0.13 meV per atom in nine of ten, but about one magnetic run in fifty ended in another state."}, "notes": ["A learned potential took the relaxation's first steps, and DFT finished it. No distortion of lower symmetry was looked for, except any that an order of spins or orbitals brings, so the crystal may be unstable against one.", "The hull is built from a list of measured and predicted phases of these elements, in the same method. Most of those were relaxed by a learned potential and then loosely by DFT, which in a few left the potential's cell as it was.", "In our tests the cohesive energies of 22 transition metals missed by 0.4 eV per atom on average, and a compound carries its elements' errors in proportion.", "The states at the Fermi level are averaged over about 0.1 eV.", "A label such as Nb1 counts that element's sites, in the structure's order.", "A crystal with this formula and space group has been made, but this one began from another, predicted structure, and needn't have the same arrangement of atoms.", "The formation energy is relative to bcc Nb and trigonal Se."], "values": {"formation_energy_eV_per_atom": -0.8, "energy_above_hull_meV_per_atom": 0, "cohesive_energy_eV_per_atom": 4.52, "band_gap_eV": 0.0, "states_at_fermi_level_per_eV_per_atom": 0.18, "unenhanced_sommerfeld_coefficient_mJ_per_K2_per_mol_of_atoms": 0.42, "density_g_per_cm3": 6.26, "volume_Å3_per_atom": 21.86, "magnetic_order": "none", "dimensions_of_bonding": 2, "is_polar": false, "nearest_neighbours_Å": {"Se–Se": 2.53, "Nb–Se": 2.62}, "neighbours": {"Nb1 and Nb2": "8 Se at 2.62 to 2.82 Å", "Se1": "4 Nb (2 at 2.66, 1 at 2.74 and 1 at 2.82 Å)", "Se2": "3 Nb (2 at 2.65 and 1 at 2.82 Å) and 1 Se at 2.89 Å", "Se3 and Se4": "2 Nb at 2.64 to 2.66 Å and 2 Se at 2.53 to 2.89 Å", "Se5": "3 Nb (2 at 2.67 and 1 at 2.74 Å)", "Se6": "1 Se at 2.53 Å and 2 Nb at 2.62 Å"}, "shortest_distances_of_other_pairs_Å": {"Nb–Nb": 3.51}, "lowest_mixture_of_other_formulas": [{"formula": "Nb2Se9", "space_group": "P-1", "share_of_atoms": 0.55, "formation_energy_eV_per_atom": -0.589, "structure_is_from": "the Materials Project"}, {"formula": "NbSe2", "space_group": "P6_3/mmc", "share_of_atoms": 0.45, "formation_energy_eV_per_atom": -1.009, "structure_is_from": "the Materials Project"}], "energy_above_that_mixture_meV_per_atom": -22}, "measured": ["Measured on NbSe3 (monoclinic, Pm): density 6.406 g/cm³."], "structure": {"cell": {"a": 9.907, "b": 3.505, "c": 10.504, "beta": 106.47}, "sites": [["Nb", "2e", 0.0481, 0.25, 0.329], ["Nb", "2e", 0.3745, 0.25, 0.8067], ["Se", "2e", 0.1198, 0.25, 0.6011], ["Se", "2e", 0.4248, 0.25, 0.0845], ["Se", "2e", 0.5785, 0.25, 0.3633], ["Se", "2e", 0.7418, 0.25, 0.6168], ["Se", "2e", 0.7994, 0.25, 0.1312], ["Se", "2e", 0.9181, 0.25, 0.8447]], "relaxed_in": "r²SCAN+rVV10", "before_relaxation": {"source": "a guess, made by putting other elements into another crystal's structure, and relaxing or resizing it with learned potentials", "space_group": "P2_1/m", "cell": {"a": 10.292, "b": 3.512, "c": 11.005, "beta": 108.86}, "sites": [["Nb", "2e", 0.0391, 0.25, 0.3361], ["Nb", "2e", 0.3755, 0.25, 0.8089], ["Se", "2e", 0.1198, 0.25, 0.6002], ["Se", "2e", 0.43, 0.25, 0.0786], ["Se", "2e", 0.5825, 0.25, 0.3507], ["Se", "2e", 0.7542, 0.25, 0.6133], ["Se", "2e", 0.7941, 0.25, 0.1381], ["Se", "2e", 0.9193, 0.25, 0.8279]]}}, "notes_on_the_results": {"notes": ["Through its 8 Se, each Nb shares faces with 2 Nb, edges with 4 Nb, and a corner with 1 Nb.", "The strongest bonds, judged by their lengths, form layers, and the shortest contact between those is Se–Se at 3.53 Å.", "Another structure of this formula, a measured one (COD 1009037) in space group P2_1/m too, lies 1 meV per atom below the crystal, which counts as a tie, and has nearly the same volume.", "No lower state came from starting with parallel or opposed spins.", "It has no gap, as the valence and conduction bands overlap, by at least 0.27 eV."]}, "run_times": {"relaxation_and_ground_state": ["The learned potential PET-MAD, first guess at the structure, which DFT may not use (16 atoms): 15 s on 4 vCPUs (AMD EPYC).", "r²SCAN+rVV10 single point, 13 runs: from 6 s (16 atoms, 100 k-points, light settings) to 43 s (32 atoms, 48 k-points, spin-polarised, light settings) on 16 vCPUs (AMD EPYC), summing to 3.7 min.", "r²SCAN+rVV10 relaxation, 2 runs (16 atoms): 35 s (108 k-points, 10 steps) and 40 s (264 k-points, 6 steps) on 16 vCPUs (AMD EPYC).", "r²SCAN+rVV10 single point with band energies, 3 runs (16 atoms, 120 k-points): from 12 s (bands at 15 k-points) to 30 s (bands at 187 k-points) on 16 vCPUs (AMD EPYC), summing to 57 s.", "Together these used 95 vCPU-minutes."]}}